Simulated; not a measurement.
{"film": "amorphous In–Ga–Zn oxide (In:Ga:Zn = 1:1:4)", "defect": "an oxygen vacancy", "series": "Oxygen vacancies in amorphous In–Ga–Zn oxide (In:Ga:Zn = 1:1:4), from site to site", "method": "Plane-wave PAW DFT in our DFT code, at the one k-point (¼, ¼, ¼) and at the film's own fixed lattice. r²SCAN found the structures, with the middle of a smooth cutoff at 330 eV in the searches and then at 540 eV. HSE06, DD-PBE0 and HISS are single points at those structures, at 510 eV. DD-PBE0 has 1/ε∞ = 0.272 of exact exchange, by the film's calculated ε∞, and HISS is a double range-separated hybrid. An even number of electrons was relaxed without spin, and then tested for a lower magnetic state in r²SCAN, but in the hybrids only at saddles with a narrow gap. \"HSE06, relaxed\" is no single point, but has each structure converged again in HSE06. At each charge DFT relaxed starting structures about the site, and for a full shell that stayed there a learned potential proposed more. The lowest form at the site was taken, which needn't be the lowest in the cell. Where hops were searched, it then settled, step by step, into any lower minimum that it reaches with its electrons kept, either over less than 0.2 eV or, if that minimum is no hop away, by a way no higher than its lowest hop. Values are for the settled form unless they say otherwise. A vacancy lies at that O site of the perfect film which is left over when all O are matched to those by the least movement, so it can move while trapped electrons stay on some of the same metals. An ionised one often settles at another site, and its main level then includes that move. Annealing, which wasn't done, would let an ionised one find lower sites and the glass close up further about it, and so raise its levels. A formation energy has the Fermi level at the conduction edge, counts O from ½O₂ and H from ½H₂ at rest, and has Kumagai and Oba's correction for a charge's images. A level (q/q′) is the Fermi level at which those charges tie. Levels are counted from the same method's conduction edge in the perfect cell, with its atoms at rest, so a negative one is in the gap and a positive one in the band. That edge is at Γ, from a 2×2×2 mesh. Electrons that spread over more than a quarter of the atoms are the band's, and give no value. Atoms' shares and charges, lengths and harmonic wavenumbers are r²SCAN's. A free energy adds the ideal gas and three modes for each atom that comes or goes, and no other change in the film's vibrations or edges. To see whether the glass itself had relaxed, each full shell's form was undone, with any missing O put back in the best of up to 25 holes. A form one hop away wasn't, and may include such a gain. It's the end of one of the lowest few hops, and others may end lower. In, Ga and Zn count as bonded to O within 2.65, 2.35 and 2.5 Å, and to H within 2.45, 2.2 and 2.25. A bond to O is broken or made if it passes that by 0.15 Å on both sides. Coordinates are in Å from the O, the vacant site, the H or the middle of two H.", "film's_making": "The film is modelled by 6 cubic, periodic and stoichiometric cells of 156 atoms, with no surface and no hydrogen of their own. A learned potential cooled each from a melt, at 10 K/ps from 1,900 to 700 K, at no pressure. 2 more of this film's cells were dropped for beginning to crystallise. r²SCAN relaxed the cells to zero pressure, though a cube keeps a shear stress of about 1 GPa, and aged them: it put a vacancy (neutral, and +2) or a proton at each O, or a hydride beside each metal atom, relaxed, undid that and relaxed again, and kept any form that was over 0.04 eV lower with no O–O or metal–metal bond. A wider search can still find lower ones. A sputtered or ALD film isn't made so, and its structure may differ.", "known_errors": "At 34 sites r²SCAN's search was repeated with twice the effort and another seed. Of their 60 forms, 49 kept their energy within 0.05 eV. Seven came out lower, by up to 0.4 eV (about 30% of r²SCAN's gap), and four higher, by up to 0.75. Forms in five compositions were relaxed again in cells eight times as large, in r²SCAN at the lower cutoff and with no new search. Some bare vacancies then gave their electrons to the band, and fell by 0.4 to 1.5 eV (30% of r²SCAN's gap or more), so the small cell can hold forms that a film wouldn't. They were all three neutral ones whose filled level lay within 0.3 eV of the conduction edge, three of 13 from there to 0.7, and seven of nine at +1 within 0.6, but none of 13 deeper forms. With electrons kept at the defect, 39 levels moved by 0.05 eV (root mean square; 4% of that gap), and 81 formation energies by 0.06, but 20 others, in which more than five atoms move over 0.5 Å, by 0.18 (15%). At the same structures, 16 r²SCAN levels differed in VASP by 0.04 eV, and 40 formation energies by 0.07 (root mean squares; 3 and 5% of the gap). From each method's conduction edge, 29 levels lay on average 0.57 eV higher in r²SCAN than in the RPA with G₀W₀'s edge, and 0.40 higher in HSE06 (19 and 14% of G₀W₀'s gap). DD-PBE0's and HISS's differed from the RPA's by 2 and 5% of it (root mean squares), though their gaps are 17% wider. Where the ionised vacancy barely stays at its site, how far it settles depends on the search. ", "lab_check": "We found no measured thermodynamic level or formation energy of this defect in an amorphous film, so those and their trends with composition are unchecked. In crystalline ZnO, each method makes the vacancy deep, with no stable +1 charge, as is observed. Its filled level's depth there was 32% (1.0 eV) less than its absorption peak's energy in HSE06, which misses our bar of 0.8 eV, and 9 to 11% less in DD-PBE0 and HISS. With no bar set, 53 neutral vacancies' filled levels in amorphous InGaZnO₄ were compared with the mean optical depths of states in two sorts of transistor, which were put down to vacancies only by comparison with DFT. On average HSE06's were 17 and 31% too shallow, DD-PBE0's 36 and 13% too deep, and HISS's within 15%. HSE06's gap of amorphous InGaZnO₄ is 21% under measured ones, and DD-PBE0's and HISS's are 8 to 9% over.", "cell": {"atoms": "In12 Ga12 Zn48 O84", "side_Å": 12.43, "film's_density_g/cm³": 5.7}, "site": "cell 2, site 119 (In2Zn2), an O that was chosen at random, apart from its cell's others", "that_O_in_the_perfect_film": {"its_metals_(and_how_many_O_each_has)": "Zn at 2.08 Å (4 O), Zn at 2.12 Å (5 O), In at 2.15 Å (6 O), In at 2.18 Å (6 O)", "Bader_charge_e": -1.27, "electron's_potential_energy_over_the_mean_at_O_eV": 0.35, "atoms_within_3.5_Å_xyz": "O 0.00 0.00 0.00; Zn -2.03 -0.36 -0.32; Zn 1.17 -1.12 1.37; In 0.19 2.11 0.33; In 0.58 -1.11 -1.79; O 0.73 -2.63 0.03; O -1.59 -1.31 -2.00; O -0.45 2.22 -1.79; O -0.07 -0.71 2.98; O 2.32 2.12 0.21; O -1.83 2.46 1.01; O -2.97 -0.33 1.36; O 2.67 -0.50 -1.89; O 3.02 -0.22 1.33"}, "cell's_gap_eV": {"r²SCAN": 1.26, "HSE06": 2.4, "DD-PBE0": 3.3, "HISS": 3.3, "HSE06, relaxed": 2.43}, "calculated_static_permittivity_in_the_correction": 12.2, "charges": [{"charge": "+2", "starting_structures": "27, of which 2 went to another place or bonding", "film's_change": {"furthest_move": "Zn by 0.83 Å", "move_over_0.5_Å": "2 Zn", "bonds_broken": "1 Zn–O", "bonds_made": "2 Zn–O"}, "atoms_within_3.5_Å_xyz": "O 0.77 -2.24 -0.12; Zn 1.40 -1.28 1.46; In 0.57 -1.19 -2.03; In 0.19 2.38 0.42; O -0.40 1.97 -1.67; O -1.62 -1.18 -2.01; Zn -2.80 -0.65 -0.51; O 0.02 -0.72 2.86; O 2.23 2.09 0.19; O -2.89 -0.28 1.34; O 2.59 -0.45 -1.94; O -1.82 2.54 1.00; O 3.07 -0.22 1.32; Zn -1.84 -1.38 2.55", "formation_energy_eV": {"r²SCAN": 3.03, "HSE06": 3.28, "DD-PBE0": 4.09, "HISS": 4.27, "HSE06, relaxed": 3.33}, "of_which_the_images'_correction_in_r²SCAN_eV": 0.48, "a_lower_form_one_hop_away": {"hop": "the vacancy moves", "barrier_in_r²SCAN_eV": 0.76, "formation_energy_eV": {"r²SCAN": 2.44, "HSE06": 2.75, "DD-PBE0": 3.56, "HISS": 3.87, "HSE06, relaxed": 2.79}}}, {"charge": "+1", "starting_structures": "4, of which 4 gave electrons to the conduction band", "no_form": "r²SCAN found none here, and the hybrids weren't tried."}, {"charge": "0", "starting_structures": "35, of which 4 gave electrons to the conduction band", "trapped_electrons": {"of_the_highest_filled_level": "In with 4 O has 23% (and gains 0.71 e), In with 5 O has 9% (and gains 0.25 e)", "closest_of_those_metals": "In–In at 3.36 Å, against 3.88 in the perfect film"}, "film's_change": {"furthest_move": "Zn by 0.90 Å", "move_over_0.5_Å": "1 Zn and 1 In", "bonds_broken": "2 In–O", "bonds_made": "1 Zn–O"}, "atoms_within_3.5_Å_xyz": "In 0.35 -0.49 -1.73; In 0.21 2.13 0.38; Zn 1.38 -1.33 1.47; O -0.46 2.01 -1.79; O 0.71 -2.65 0.19; O -1.81 -1.16 -1.98; Zn -2.89 -0.60 -0.47; O 0.02 -0.75 2.92; O 2.33 2.09 0.23; O -1.79 2.45 1.00; O -2.96 -0.34 1.41; O 2.68 -0.48 -1.93; O 3.07 -0.28 1.34; Zn -1.81 -1.43 2.56", "trapped_electrons'_Kohn–Sham_level_eV": {"r²SCAN": -0.18, "HSE06": -0.63, "DD-PBE0": -1.39, "HISS": -0.94, "HSE06, relaxed": -0.86}, "formation_energy_eV": {"r²SCAN": 3.48, "HSE06": 3.28, "DD-PBE0": 3.35, "HISS": 3.73, "HSE06, relaxed": 3.27}}], "level_(+2/0)_from_the_conduction_edge_eV": {"r²SCAN": 0.23, "HSE06": 0.0, "DD-PBE0": -0.37, "HISS": -0.27, "HSE06, relaxed": -0.03}, "that_level_with_the_lower_forms_one_hop_away_eV": {"r²SCAN": 0.52, "HSE06": 0.27, "DD-PBE0": -0.11, "HISS": -0.07, "HSE06, relaxed": 0.24}, "stable_charge_at_the_conduction_edge,_before_any_hop": {"r²SCAN": "+2", "HSE06": "0", "DD-PBE0": "0", "HISS": "0", "HSE06, relaxed": "0"}, "those_methods_agree_on_it": false, "repeats": [{"method": "Exact exchange with RPA correlation in our DFT code, on r²SCAN's orbitals, with a screening cutoff of 200 eV and at the same k-point and structures. The program warns of so coarse a mesh, but in one InGaZnO₄ cell a 2×2×2 one moved a level and two barriers by under 0.01 eV (about 1% of a barrier). The gap and the edge are G₀W₀'s, on r²SCAN, with a 2×2×2 mesh and a screening cutoff of 100 eV, and the images' correction is r²SCAN's.", "cell's_gap_eV": 2.76, "level_(+2/0)_from_the_conduction_edge_eV": -0.3}], "notes": ["At charge 0, in r²SCAN, the highest filled level lies over the conduction edge or within 0.3 eV of it, so in a larger cell the band may take its electrons.", "At charge 0, r²SCAN's search found a way under 0.2 eV high on which it gives electrons to the conduction band.", "In HSE06 and relaxed HSE06, the other charge is the stable one after that hop."], "note_on_the_runs": "A run of rough relaxations has up to four, with the time of all and the steps of the longest.", "run_times": ["rough r²SCAN relaxations of a search, in our DFT code, 34 runs (155 to 156 atoms): 28 to 619 s each on 8 vCPUs (AMD EPYC).", "relaxations with a learned potential, and not DFT, 2 runs (155 atoms): 5 to 6 s each on one shared H100.", "r²SCAN relaxation and single point, in our DFT code, 3 runs (155 to 156 atoms): 206 to 219 s each on 8 vCPUs (AMD EPYC).", "single points in HSE06, DD-PBE0, HISS, with the search for lower states, in our DFT code, 3 runs (155 to 156 atoms): 35 to 46 s each on one H200.", "HSE06 relaxation and single point, in our DFT code, 3 runs (155 to 156 atoms): 18 to 26 s each on one H200.", "rough r²SCAN relaxations of a search, in our DFT code (155 atoms): 230 s on 4 vCPUs (AMD EPYC).", "the molecule O₂ in each method, in our DFT code (2 atoms): 50 s on one H200.", "r²SCAN force constants by finite differences, in our DFT code (156 atoms): 191 s on 8 vCPUs (AMD EPYC).", "single point with r²SCAN, then GW, in our DFT code (156 atoms): 41 s on one H200.", "single point with r²SCAN, then the RPA, in our DFT code, 2 runs (155 atoms): 75 to 87 s each on one H200.", "single points in r²SCAN, HSE06, DD-PBE0, HISS, with the search for lower states, in our DFT code (156 atoms): 108 s on one H200.", "single points in HSE06, with the search for lower states, in our DFT code (156 atoms): 43 s on one H200."]}